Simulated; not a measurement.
{"formula": "Hf4Ir2Cu3", "space_group": "P-3m1", "property": "optical response and colour of a metal", "method": {"name": "r²SCAN", "program": "dft", "known_error": "In our tests on 21 metals, its reflectance near 633 nm missed the measured one by 4 percentage points in the median, but by 19 to 28 in copper, TiN and AuAl₂, and in an earlier test by 38 in VN."}, "notes": ["The spectrum is that of independent particles, without local fields or spin–orbit coupling. The free electrons' damping isn't calculated, but taken as 0.1 eV. The transitions between bands are smeared by 0.1 eV, and their lifetimes, which would smooth peaks and dips, are left out.", "A reflectance is a flat surface's at normal incidence, and the colour is that of its mirror reflection in daylight. They and ε are means over polarisations. The film is free-standing and has that mean ε, and the sunlight is AM1.5G. The sphere is far smaller than the wavelength, and a value for a range is a mean over photon energy.", "r²SCAN puts the filled d bands of Cu too high, so any transitions from them begin too low, in a true metal by some tenths of an eV.", "The lowest plasmon is taken as the first energy at which ε₁ rises through zero with an ε₂ under 2, or under 5 if that zero is sharp. The strongest peak of energy loss can lie far higher. Over 8 eV ε₁ often grazes zero, so the plasmon can be many eV wide, and another zero could have counted. Its energy hasn't been tested against measurement."], "structure": {"cell": {"a": 4.412, "c": 9.062}, "sites": [["Hf", "2c", 0, 0, 0.3368], ["Hf", "2d", "1/3", "2/3", 0.113], ["Ir", "2d", "1/3", "2/3", 0.8098], ["Cu", "1a", 0, 0, 0], ["Cu", "2d", "1/3", "2/3", 0.5075]], "relaxed_in": "r²SCAN", "starting_structure": "a calculated one from the Alexandria database"}, "values": {"unscreened_plasma_energy_of_free_electrons_eV": 3.62, "least_unscreened_plasma_energy_over_polarisations_eV": 2.76, "polarisation_of_plasmon_and_onset": "across c", "lowest_plasmon_eV": 14.2, "interband_onset_eV": null, "reflectance_percent": {"450 nm": 47, "550 nm": 53, "633 nm": 57, "650 nm": 58}, "permittivity_at_633_nm": {"ε1": -4.0, "ε2": 18}, "interband_ε2": {"0.5 eV": 69, "0.75 eV": 53, "1 eV": 40, "1.25 eV": 33, "1.5 eV": 29, "2 eV": 18, "3 eV": 10, "5 eV": 12}, "plasmonic_quality_−ε1/ε2_at_633_nm": 0.22, "colour_CIELAB": {"L*": 78, "a*": 2, "b*": 7, "C*": 7}, "sunlight_absorbed_by_an_opaque_piece_percent": 41, "daylight_through_a_10_nm_film_percent": 28, "width_of_hyperbolic_range_eV": 0.0, "absorption_of_a_small_sphere_in_water_um2_per_um3": {"400 to 700 nm": 18, "700 to 1350 nm": 4.7}, "mean_interband_ε2_from_800_to_2500_nm": 43}, "ground_state": {"method": "r²SCAN", "program": "dft", "energy_above_hull_meV_per_atom": 105, "magnetic_order": "none"}, "notes_on_the_results": {"notes": ["The free electrons' plasma energy is 3.62 eV (4.0 across c and 2.8 along c). The plasmon is given for light polarised across c, where the crystal conducts best. That polarisation's ε₁ first rises through zero at 2.51 eV, but with an ε₂ of 11 that is too damped to count as a plasmon. The lowest zero that is sharp, or has little loss, is the plasmon at 14.20 eV.", "Up to 8 eV, the mean ε₂ of the transitions between bands has a local peak of 12 at 5.0 eV. For light polarised across c, the ε₂ of the transitions between bands is already over 1 at 0.3 eV, the lowest energy that is looked at, so no onset is given. A clear window, in which it stays under 1 just above the plasmon, is looked for only where the plasmon lies under 5 eV.", "The absorption of a small sphere of it in water has no strong, clear peak between 0.5 and 5 eV, but rises to 37 μm² per μm³ by 5 eV. The sphere's plasmon needs ε₁ near −3.5 and a small ε₂.", "From 2.51 eV to 3.92 eV, ε₁ is negative for one polarisation and positive for another, and that is the widest of several such stretches. But to count as hyperbolic it has to be larger in size than ε₂ in both, and no such range is 0.05 eV wide. Within that stretch it comes nearest at 2.91 eV, where ε is 0.94 + 9.4i across c and −1.4 + 12i along c."]}, "run_times": {"this_property": ["r²SCAN single point with independent-particle optics (9 atoms, 450 k-points, 175 bands, k·p interpolation between the k-points): 66 s on 4 vCPUs (AMD EPYC)."]}}